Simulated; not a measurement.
{"formula": "La6CoI10", "space_group": "P-1", "property": "magnetic ground state among collinear orders", "method": {"name": "r²SCAN+rVV10", "program": "dft", "known_error": "On insulators without a U in our tests, it told rightly whether a magnet has a net moment or is an antiferromagnet in 124 of 135, missed measured ordered moments by 0.4 μB on average, and gave an order to 9 of 22 that really have none. Its competing phases and elements may have used any of our builds. Put on one zero, their energies agreed within 0.13 meV per atom in nine of ten, but about one magnetic run in fifty ended in another state."}, "notes": ["The moments are spins alone, and a site's is that within a sphere whose radius is about 0.4 of its atom's shortest bond.", "A label such as La1 counts that element's sites, in the structure's order.", "The ground state leaves out spin–orbit coupling, which may narrow or close its gap.", "Without a U, the gap in r²SCAN+rVV10 of a compound with moments on an open d shell can be several times too narrow.", "r²SCAN puts the magnetic metals Cr, Fe and Co too low in energy beside many of their compounds, so this crystal's energy above the hull may be too high."], "caution": "Some of these results are doubtful; see the notes after them.", "values": {"magnetic_order": "antiferromagnetic", "kind_of_order_is_decided_in_this_method": true, "net_moment_μB_per_formula_unit": 0.0, "site_moments_μB": {"La1": [0.07, -0.07], "La2": [0.09, -0.09], "La3": [0.09, -0.09], "Co": [0.78, -0.78]}, "list_of_orders": [{"order": "the ground state's order (spins opposed in all of the Co–Co pairs at 8.00 Å, all at 9.81 Å and all at 10.04 Å)", "energy_meV_per_magnetic_atom": -2.5}, {"order": "spins opposed in all of the Co–Co pairs at 8.00 Å, none at 9.81 Å and all at 10.04 Å", "energy_meV_per_magnetic_atom": -2.3}, {"order": "spins opposed in all of the Co–Co pairs at 8.00 Å, all at 9.81 Å and none at 10.04 Å", "energy_meV_per_magnetic_atom": -1.9}, {"order": "spins opposed in all of the Co–Co pairs at 8.00 Å, none at 9.81 Å and none at 10.04 Å", "energy_meV_per_magnetic_atom": -1.5}, {"order": "parallel spins on Co", "energy_meV_per_magnetic_atom": 0}]}, "structure": {"cell": {"a": 8.004, "b": 9.81, "c": 10.037, "alpha": 108.48, "beta": 106.33, "gamma": 97.1}, "sites": [["La", "2i", 0.0238, 0.9055, 0.7014], ["La", "2i", 0.1107, 0.7672, 0.0366], ["La", "2i", 0.3649, 0.1797, 0.1363], ["Co", "1a", 0, 0, 0], ["I", "2i", 0.0882, 0.812, 0.3684], ["I", "2i", 0.1996, 0.6315, 0.727], ["I", "2i", 0.2715, 0.4717, 0.0863], ["I", "2i", 0.3781, 0.2782, 0.4721], ["I", "2i", 0.449, 0.0929, 0.8139]], "relaxed_in": "r²SCAN+rVV10", "starting_structure": "a guess, made by putting other elements into another crystal's structure, and relaxing or resizing it with learned potentials"}, "ground_state": {"method": "r²SCAN+rVV10", "program": "dft", "energy_above_hull_meV_per_atom": 15}, "notes_on_the_results": {"notes": ["By their coarse meshes of k-points, the list's energies can be several meV off.", "Spins are opposed in all of the Co–Co pairs at 8.00 Å and in all at 9.81 Å. The spins form alternating (1 1 −1) layers, 5.8 Å apart.", "This is the lowest state found from 13 collinear starts. The list's distances and energies, per Co, are from rougher runs with fewer k-points, on the structure relaxed from parallel spins. With the full k-points, and relaxed only where that promised a gain, this state lies 2.5 meV per Co below the state whose large Co spins are parallel. Relaxing this order promised next to no gain, so its structure is the one to which the parallel start relaxed. The list leaves out further states, from −1.1 up.", "Its bands and formation energy have no values with spin–orbit coupling, since the further runs for that didn't find the crystal's magnetic state again.", "The sizes of their spin moments in μB with the coupling, and in brackets without it, are: Co 0.77 (0.78)."]}}